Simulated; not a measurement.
{"formula": "BaSrCaWO6", "space_group": "F-43m", "property": "band gap", "method": {"name": "HSE06, without phonons or spin–orbit coupling, but for the values that name the coupling", "program": "dft"}, "notes": ["The change that spin–orbit coupling makes to the gap is from HSE06 made self-consistent with it."], "values": {"band_gap_eV": 4.27, "gap_type": "indirect", "valence_top_at": "Γ", "conduction_bottom_at": "X", "least_direct_gap_eV": 4.33, "least_direct_gap_at": "X", "band_gap_with_spin_orbit_eV": 4.26, "least_direct_gap_with_spin_orbit_eV": 4.32}, "structure": {"cell": {"a": 8.336}, "sites": [["Ba", "4a", 0, 0, 0], ["Sr", "4b", 0.5, 0.5, 0.5], ["Ca", "4c", 0.25, 0.25, 0.25], ["W", "4d", 0.75, 0.75, 0.75], ["O", "24g", 0.52, 0.25, 0.25]], "relaxed_in": "r²SCAN", "starting_structure": "a calculated one from the Materials Project"}, "ground_state": {"method": "r²SCAN", "program": "dft", "energy_above_hull_meV_per_atom": 38, "band_gap_eV": 3.27, "band_gap_with_spin_orbit_eV": 3.25, "magnetic_order": "none"}, "notes_on_the_results": {"notes": ["The remaining notes are on the crystal's structure and ground state.", "Another structure of this formula, one from the Materials Project in space group Cm, lies 25 meV per atom below the crystal."], "on_the_method": {"known_error": "In our tests on 35 oxides of early transition metals to which it gave over 4 eV, HSE06's gap was always wider than the measured one, mostly an edge of absorption, by 1.0 eV on average."}}, "run_times": {"this_property": ["HSE06 single point (10 atoms, 4×4×4 k-mesh): 7 s on 16 vCPUs (AMD EPYC).", "HSE06 single point with band energies (10 atoms, 3×3×3 k-mesh, bands at 1 k-point): 7 s on 16 vCPUs (AMD EPYC).", "HSE06+SOC single point with band energies (10 atoms, 3×3×3 k-mesh, bands at 1 k-point): 23 s on 16 vCPUs (AMD EPYC).", "Together these used 9.9 vCPU-minutes."]}}